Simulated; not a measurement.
{"formula": "CuTe2", "space_group": "Pnnm", "property": "plasma frequency and Fermi velocity", "method": {"name": "r²SCAN+rVV10", "program": "The DFT code and BoltzTraP2 26.3.1", "known_error": "In our tests on 28 metals, its plasma frequencies missed the measured ones by 13% in the median and were mostly too high, most of all in the magnets Fe and FeSn, at 1.7 and 2.6 times the measured."}, "notes": ["BoltzTraP2 interpolated the bands from 236 irreducible k-points. The sums over the Fermi surface are at 300 K, without spin–orbit coupling. The plasma frequency is Drude's, unscreened. All electrons are taken to have one mean free path λ, which isn't calculated. Correlations that make electrons heavier are left out."], "caution": "The crystal's structure or ground state is in some doubt; see the notes after the results.", "structure": {"cell": {"a": 5.515, "b": 6.674, "c": 4.004}, "sites": [["Cu", "2a", 0, 0, 0], ["Te", "4g", 0.1977, 0.3734, 0]], "relaxed_in": "r²SCAN+rVV10", "starting_structure": "a calculated one from the Alexandria database"}, "values": {"plasma_frequency_eV": 4.59, "rms_fermi_velocity_1e5_m_per_s": 6.31, "resistivity_times_mean_free_path_1e-16_ohm_m2": 15.5, "lowest_plasma_frequency_eV": 4.17, "highest_plasma_frequency_eV": 4.95, "resistivity_times_mean_free_path_along_best_axis_1e-16_ohm_m2": 13.6, "resistivity_times_mean_free_path_along_worst_axis_1e-16_ohm_m2": 17.3}, "ground_state": {"method": "r²SCAN+rVV10", "program": "dft", "energy_above_hull_meV_per_atom": 24, "magnetic_order": "none"}, "notes_on_the_results": {"notes": ["The plasma frequency is 4.95 eV along a, 4.61 along c and 4.17 along b, with a root mean square of 4.59. On their own k-mesh, these sums have 0.50 states per eV and atom at the Fermi level.", "The resistivity times λ is 13.6 × 10⁻¹⁶ Ω m² along a, 16.0 along c and 17.3 along b, with a harmonic mean of 15.5.", "The remaining notes are on the crystal's structure and ground state.", "Another structure of this formula, one built by analogy with a form of AuTe₂, in space group P2/c, lies 8 meV per atom below the crystal."]}, "run_times": {"this_property": ["r²SCAN+rVV10 single point with band energies (6 atoms, 280 k-points, bands at 96 k-points): 18 s on 4 vCPUs (Intel Xeon).", "r²SCAN+rVV10 single point with band energies, 2 runs (6 atoms, 280 k-points): 7 s (bands at 236 k-points) and 10 s (bands at 320 k-points) on 16 vCPUs (AMD EPYC).", "BoltzTraP2, band interpolation and Boltzmann transport, 2 runs (6 atoms, 4 bands): 5 s (96 irreducible k-points) and 6 s (236 irreducible k-points) on 4 vCPUs (AMD EPYC).", "Together these used 6.5 vCPU-minutes."]}}